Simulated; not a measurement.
{"formula": "TaPt3", "space_group": "P2_1/m", "property": "orbital make-up of the electronic states", "method": {"name": "r²SCAN, with Löwdin's projections of the states", "program": "our DFT code", "known_error": "In our tests on 61 crystals, our DFT code and VASP agreed within 0.05 eV on a centre and 1 point on a share nine times in ten, but another choice of orbitals often changes a share by 10 to 60% of itself, and typically moves a centre by 0.1 eV, or by 0.3 for an early metal's d and 0.7 for a metal's p."}, "notes": ["Our DFT code projects the states on free atoms' orbitals, made orthogonal by Löwdin's method, and our own script averages over energy, so counts and shares are approximate.", "A shell's centre is the mean energy of the middle 80% of its filled states, over all its element's atoms, and its marks are the means around their 10% and 90% points. Its count includes its share of the bonds, so a formally empty shell has one too.", "Energies are from the Fermi level, and states are counted down to −12 eV, or −17 for Ta 5d. A shell may have gaps between its marks, so its centre is a mean and needn't be a level. Weight in a distant band can pull a mark far out, and the centre too.", "Densities of states are of both spins, and are converged to about 5%, except beside narrow peaks and in dips. Those at the Fermi level are averaged over about 0.1 eV, so beside a steep edge they take in its tail.", "The rest of the states lies in shells that aren't named, such as most elements' outer s, or in no orbital, as between the atoms. Most metals' empty p shells aren't projected on, so their neighbours' counts and shares take in part of that weight.", "These states are calculated without spin–orbit coupling, which would split Pt 5d and Ta 5d."], "values": {"filled_shells": {"Ta 5d": {"electrons_per_atom": 3.8, "centre_eV": -3.81, "lower_mark_eV": -6.8, "upper_mark_eV": -1.0}, "Pt 5d": {"electrons_per_atom": 8.9, "centre_eV": -4.0, "lower_mark_eV": -6.5, "upper_mark_eV": -1.4}}, "states_at_the_fermi_level_per_eV_per_atom": 0.32, "mean_states_per_eV_per_atom_in_ranges_from_the_fermi_level": {"−1.5 to 0 eV": 0.67, "−0.3 to 0 eV": 0.27, "0 to 0.3 eV": 0.44, "0 to 1.5 eV": 0.51}, "shares_at_the_fermi_level_percent": {"Pt 5d": 43, "Ta 5d": 37, "the rest": 20}, "states_at_the_fermi_level_per_eV_per_atom_of_its_element": {"Ta 5d": 0.48, "Pt 5d": 0.19}}, "structure": {"cell": {"a": 4.893, "b": 5.564, "c": 9.324, "beta": 100.59}, "sites": [["Ta", "2e", 0.1213, 0.25, 0.3777], ["Ta", "2e", 0.2873, 0.25, 0.8728], ["Pt", "2e", 0.7077, 0.25, 0.1283], ["Pt", "2e", 0.8925, 0.25, 0.6244], ["Pt", "4f", 0.2088, 0.0014, 0.1227], ["Pt", "4f", 0.38, -0.0013, 0.6257]], "relaxed_in": "r²SCAN", "starting_structure": "a measured one from the Crystallography Open Database"}, "ground_state": {"method": "r²SCAN", "program": "our DFT code", "energy_above_hull_meV_per_atom": 0, "magnetic_order": "none"}, "notes_on_the_results": {"notes": ["Within 1.5 eV of the Fermi level the density of states, per eV and atom and averaged over about 0.1 eV, is highest (1.06) at −0.95 eV. Within 1.5 eV of the Fermi level it is lowest (0.26) at −0.15 eV."]}, "run_times": {"this_property": ["Our DFT code, r²SCAN single point with density of states (16 atoms, 224 k-points, 1,176-point k-mesh for the density of states): 52 s on 16 vCPUs (AMD EPYC)."]}}